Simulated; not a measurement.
{"formula": "PdF2", "space_group": "Pa-3", "property": "altermagnetism and spin splitting", "method": {"name": "r²SCAN", "program": "dft", "known_error": "Its classing of a given order agreed with a second analysis for all 137 antiferromagnets in our tests, and r²SCAN overstated the largest splitting by 40% in the one metal that we set against photoemission (Yang et al., arXiv:2405.12575)."}, "notes": ["A mean splitting is over a k-mesh with points where symmetry allows no splitting, which in our tests made it typically 5% too low, and can hide most of a small one.", "The search can miss an order that alternates from cell to cell, which would be no altermagnet. In our tests on 166 altermagnets that such a search had put below all other sorts of order, a missed one cut that lead by over 25% in a quarter of them, and lay below the altermagnet in two.", "The remaining notes are on the crystal's structure and ground state.", "The measured crystal that matches it was made under high pressure, and may be only metastable at normal pressure.", "r²SCAN can choose the wrong magnetic order, or give one to a crystal that really has none."], "caution": "The crystal's structure or ground state is in some doubt; see the notes after the results.", "structure": {"cell": {"a": 5.331}, "sites": [["Pd", "4a", 0, 0, 0], ["F", "8c", 0.3432, 0.3432, 0.3432]], "relaxed_in": "r²SCAN", "starting_structure": "a measured one from the Crystallography Open Database"}, "values": {"is_altermagnet": true, "largest_spin_moment_within_a_sphere_μB": 1.36, "wave_type": "d", "mean_splitting_in_the_top_1_eV_of_filled_states_eV": 0.043, "mean_splitting_in_the_bottom_1_eV_of_empty_states_eV": 0.02, "largest_splitting_in_those_filled_states_eV": 0.258, "is_clearly_below_other_sorts_of_order": true, "best_other_order_less_best_altermagnet_meV_per_magnetic_atom": 2.9}, "ground_state": {"method": "r²SCAN", "program": "dft", "energy_above_hull_meV_per_atom": 0, "magnetic_order": "antiferromagnetic"}, "notes_on_the_results": {"notes": ["In the calculated order, spins are opposed in 2/3 of the Pd–Pd pairs at 3.77 Å and in none at 5.33 Å. The real crystal's pattern can be another.", "It is an altermagnet, of d-wave type. No translation or inversion takes one spin's atoms to the other's, but a twofold screw rotation does. So the two spins' bands are split, with a sign that changes across two surfaces through Γ. Of the orders that were searched, the best that isn't an altermagnet lies 2.9 meV per Pd higher.", "The splittings leave out spin–orbit coupling, and are between each band and the same band of the other spin at its k-point. The largest splitting found in the top 1 eV of the filled states is 0.26 eV, between −1.07 and −0.82 eV from the valence top, at a point near k = (0.4, 0.25, 0). Bands are paired in order of energy, which understates a splitting where they cross. Here k is in the reciprocal axes of the conventional cell.", "The remaining notes are on the crystal's structure and ground state.", "In its magnetic order, a distortion strains the crystal by up to 1.8% and shifts atoms by up to 0.03 Å, which is averaged out in the structure that is given.", "Without a U, the gap in r²SCAN of a compound with moments on an open d shell can be several times too narrow."]}}